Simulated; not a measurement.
{"formula": "Au6AlGe", "space_group": "I4/mmm", "property": "relaxed structure and formation energy", "method": {"name": "r²SCAN", "program": "dft", "known_error": "On alloys and other crystals with few anions or none in our tests, it missed measured formation enthalpies by 0.05 eV per atom and volumes by 1.5% on average. Its competing phases and elements may have used any of our builds. Put on one zero, their energies agreed within 0.13 meV per atom in nine of ten, but about one magnetic run in fifty ended in another state."}, "notes": ["A learned potential took the relaxation's first steps, and DFT finished it. No distortion of lower symmetry was looked for, except any that an order of spins or orbitals brings, so the crystal may be unstable against one.", "The values with spin–orbit coupling rest on a further run, with no atom moved. All the others leave it out.", "The hull is built from a list of measured and predicted phases of these elements, in the same method. Most of those were relaxed by a learned potential and then loosely by DFT, which in a few left the potential's cell as it was.", "In our tests the cohesive energies of 22 transition metals missed by 0.4 eV per atom on average, and a compound carries its elements' errors in proportion.", "The states at the Fermi level are averaged over about 0.1 eV.", "A label such as Au1 counts that element's sites, in the structure's order.", "The formation energy is relative to fcc Au, fcc Al and diamond Ge.", "Our list of phases has no other structure of this formula, so none was compared."], "structure": {"cell": {"a": 5.014, "c": 11.169}, "sites": [["Au", "4e", 0, 0, 0.2411], ["Au", "8g", 0, 0.5, 0.1225], ["Al", "2a", 0, 0, 0], ["Ge", "2b", 0, 0, 0.5]], "relaxed_in": "r²SCAN", "before_relaxation": {"source": "a calculated one from the Alexandria database", "space_group": "I4/mmm", "cell": {"a": 5.041, "c": 11.376}, "sites": [["Au", "4e", 0, 0, 0.2418], ["Au", "8g", 0, 0.5, 0.1223], ["Al", "2a", 0, 0, 0], ["Ge", "2b", 0, 0, 0.5]]}}, "values": {"formation_energy_eV_per_atom": -0.041, "energy_above_hull_meV_per_atom": 92, "cohesive_energy_eV_per_atom": 3.54, "band_gap_eV": 0.0, "states_at_fermi_level_per_eV_per_atom": 0.29, "unenhanced_sommerfeld_coefficient_mJ_per_K2_per_mol_of_atoms": 0.69, "density_g_per_cm3": 15.16, "volume_Å3_per_atom": 17.55, "magnetic_order": "none", "formation_energy_with_spin_orbit_eV_per_atom": -0.046, "band_gap_with_spin_orbit_eV": 0.0, "states_at_fermi_level_with_spin_orbit_per_eV_per_atom": 0.29, "dimensions_of_bonding": 3, "is_polar": false, "nearest_neighbours_Å": {"Au–Al": 2.69, "Au–Au": 2.74, "Au–Ge": 2.86}, "neighbours": {"Au1": "1 Al at 2.69 Å, 8 Au (4 at 2.84 and 4 at 2.93 Å) and 1 Ge at 2.89 Å", "Au2": "6 Au at 2.74 to 2.93 Å, 2 Al at 2.86 Å and 2 Ge at 2.86 Å", "Al": "10 Au (2 at 2.69 and 8 at 2.86 Å)", "Ge": "10 Au (8 at 2.86 and 2 at 2.89 Å)"}, "shortest_distances_of_other_pairs_Å": {"Al–Ge": 3.55}, "lowest_mixture_of_other_formulas": [{"formula": "Au4Al", "space_group": "P2_13", "share_of_atoms": 0.625, "formation_energy_eV_per_atom": -0.212, "structure_is_from": "the Materials Project"}, {"formula": "Au", "share_of_atoms": 0.25}, {"formula": "Ge", "share_of_atoms": 0.125}], "energy_above_that_mixture_meV_per_atom": 92}, "notes_on_the_results": {"notes": ["No lower state came from starting with parallel spins."]}, "run_times": {"relaxation_and_ground_state": ["The learned potential PET-MAD, first guess at the structure, which DFT may not use (8 atoms): 9 s on 4 vCPUs (AMD EPYC).", "r²SCAN single point, 5 runs (8 atoms): from 6 s (245 k-points, spin-polarised, light settings) to 19 s (600 k-points) on 4 vCPUs (AMD EPYC), summing to 55 s.", "r²SCAN relaxation (8 atoms, 256 k-points, 6 steps): 8 s on 4 vCPUs (AMD EPYC).", "r²SCAN relaxation (8 atoms, 600 k-points, 5 steps): 7 s on 16 vCPUs (AMD EPYC).", "r²SCAN single point with band energies (8 atoms, 400 k-points, bands at 153 k-points): 16 s on 4 vCPUs (AMD EPYC).", "r²SCAN single point with density of states (8 atoms, 147 k-points, 1,176-point k-mesh for the density of states): 11 s on 4 vCPUs (AMD EPYC).", "r²SCAN+SOC single point with density of states (8 atoms, 147 k-points, 1,176-point k-mesh for the density of states): 17 s on 16 vCPUs (AMD EPYC).", "Together these used 13 vCPU-minutes."]}}